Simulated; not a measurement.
{"film": "amorphous In–Ga oxide (In:Ga = 3:1)", "defect": "one H in an oxygen vacancy", "method": "Plane-wave PAW DFT in VASP 6.6.1, with the potentials In_d, Ga_d_GW, Zn, O and H, at 450 eV, in a periodic amorphous cell of about 72 metal atoms, made self-consistent at the one k-point (¼, ¼, ¼). Each run begins with a rough one in PBEsol, which in a charged cell gives a BRMIX warning, as it starts from neutral atoms. Every run is a single point at a structure that r²SCAN relaxed in our DFT code, in a cell that a learned potential had quenched. A defect's structure is a minimum from a search about one site. It needn't be the lowest there, nor its charge the stable one. The cell has one defect for about 100 O, and a uniform background cancels any charge. Its O are matched to the perfect film's by the least movement, which also names any vacant site, and a distance from the defect is from the nearest of that site and its H. r²SCAN and LAK are meta-GGAs, and HSE06 is a screened hybrid. A quadrupole coupling, as NMR sees it, is C_Q = eQV_zz/h, where V_zz is the largest principal value in size of the electric field gradient at the nucleus, with the atoms at rest and no spin. η is that tensor's asymmetry, from 0 to 1, and near 1 the sign of C_Q means little. Q is 2.85783 for ²H, −25.58 for ¹⁷O, 772 for ¹¹⁵In, 107 for ⁷¹Ga and 122 for ⁶⁷Zn, in mb (Pyykkö, Mol. Phys. 116, 1328, 2018), the last good to 8%. The cores are frozen, so their polarisation is left out. The atoms described are any H, any hydroxyl's O, the nearest metal to any H on metal and, where electrons are trapped, the nearby metal or pair of metals whose spheres gain most s electrons in r²SCAN. Beside an H, those must also match the metals that hold the electrons in our DFT code. If that leaves no O or no metal, the most changed one is added, which is that within 4 Å whose 1s level the defect moves most, up or down. In, Ga and Zn count as bonded to O within 2.65, 2.35 and 2.5 Å, and to H within 2.45, 2.2 and 2.25, and H to O within 1.3.", "film's_making": "The film is modelled by 8 cubic, periodic and stoichiometric cells of 180 atoms, with no surface and no hydrogen of their own. A learned potential cooled each from a melt, at 10 K/ps from 1,900 to 700 K, at no pressure. r²SCAN relaxed the cells to zero pressure, though a cube keeps a shear stress of about 1 GPa, and aged them: it put a vacancy (neutral, and +2) or a proton at each O, or a hydride beside each metal atom, relaxed, undid that and relaxed again, and kept any form that was over 0.04 eV lower with no O–O or metal–metal bond. A wider search can still find lower ones. A sputtered or ALD film isn't made so, and its structure may differ.", "known_errors": "Against PySCF's r²SCAN with all electrons in 11 small molecules, the gradients at In, Ga and Zn were on average 10 to 12% too small with the usual potentials, and 2 to 4% with semicore ones, which free the next s and p shells. With either they were about 4% too small at O, and 3% too large at H. In four cells of amorphous InGaZnO₄, semicore potentials raised In's by 10%, Ga's by 9% and Zn's by 4%. No value here is corrected for that. In five defects' cells with the usual potentials, a cutoff of 600 eV or four k-points moved an element's in r²SCAN by under 1% on average. No larger cell was tried, and no second code has repeated a film.", "lab_check": "Against seven measured couplings of Zn, Ga and O in crystalline oxides and hydroxides, r²SCAN's median miss was 20%, which misses our bar of 15%, LAK's 20% and HSE06's 18%. r²SCAN's were 20 to 26% too small at three Ga, 43% at the one Zn, and up to 17% too large at three O. With semicore potentials, which we tried afterwards, its median miss was 18%. We found none at In or H, or in a film.", "series": "Quadrupole couplings: single H atoms in oxygen vacancies in amorphous In–Ga oxide (In:Ga = 3:1)", "cell": {"name": "cell 3, site 103", "atoms_with_no_defect": "In54 Ga18 O108", "side_Å": 13.35, "film's_density_g/cm³": 6.51}, "charge": "+1", "hydrogen_is": "H on metal", "metals_about_the_vacant_site_in_the_perfect_film": "In4", "atoms_within_4_Å_of_the_defect_or_described_below,_by_their_numbers_in_this_cell,_xyz_in_Å": "the vacant site: -0.35 -0.35 0.14; H 179: 0.00 0.00 0.00; In 10: 1.70 -0.22 -0.20; In 51: -0.91 0.27 -1.86; O 87: -2.36 0.23 -0.27; In 27: -1.81 0.25 1.83; O 104: -0.36 -1.04 2.46; O 81: -0.55 1.87 1.87; O 152: 1.17 -0.02 -2.54; O 113: 1.39 -2.57 -0.07; O 159: -0.56 2.38 -1.50; O 127: -0.78 -1.93 -2.29; In 14: 0.15 -2.88 1.61; O 111: 2.48 0.87 1.67; O 177: 2.60 1.76 -0.82; Ga 57: -3.51 -1.19 0.03; In 39: -1.16 3.19 0.41; O 124: -3.23 -1.41 1.80; O 166: -1.09 -3.84 0.22; In 45: 0.22 -3.64 -1.52; O 106: 3.63 -0.91 -0.43; In 37: 1.35 2.46 2.56; Ga 54: 2.50 1.24 -2.63; O 174: 2.16 -2.19 2.56", "nuclei": [{"nucleus": "²H of atom 179", "is": "an H on metal", "neighbours_(and_how_many_O_each_metal_has)": "In at 1.73 Å (5 O), In at 2.09 Å (5 O); nearest O at 2.39 and 2.69 Å", "C_Q_MHz": {"r²SCAN": 0.059, "LAK": 0.061, "HSE06": 0.059}, "η": {"r²SCAN": 0.49, "LAK": 0.49, "HSE06": 0.5}}, {"nucleus": "¹⁷O of atom 113", "is": "the most changed O within 4 Å", "neighbours_(and_how_many_O_each_metal_has)": "In at 2.11 Å (5 O), In at 2.16 Å (5 O), In at 2.25 Å (5 O), In at 2.37 Å (5 O)", "from_the_defect_Å": 2.83, "in_the_perfect_film": "In at 2.15 Å (5 O), In at 2.19 Å (6 O), In at 2.24 Å (5 O), In at 2.36 Å (6 O)", "moved_from_there_Å": 0.2, "in_the_perfect_film_in_r²SCAN": {"C_Q_MHz": 2.96, "η": 0.71}, "C_Q_MHz": {"r²SCAN": 2.24, "LAK": 2.03, "HSE06": 2.43}, "η": {"r²SCAN": 0.91, "LAK": 0.95, "HSE06": 0.9}}, {"nucleus": "¹¹⁵In of atom 10", "is": "the nearest metal to an H on metal", "neighbours": "O at 2.06, 2.26, 2.30, 2.37 and 2.40 Å; H at 1.73 Å; nearest metal Ga at 2.94 Å", "from_the_defect_Å": 1.73, "in_the_perfect_film": "O at 2.03, 2.06, 2.21, 2.31, 2.33 and 2.36 Å; nearest metal Ga at 2.93 Å", "moved_from_there_Å": 0.08, "in_the_perfect_film_in_r²SCAN": {"C_Q_MHz": -367, "η": 0.05}, "C_Q_MHz": {"r²SCAN": -512, "LAK": -508, "HSE06": -536}, "η": {"r²SCAN": 0.3, "LAK": 0.3, "HSE06": 0.3}}], "other_atoms_within_4_Å": {"columns": "the atom (and its neighbours), its distance from the defect in Å, C_Q in MHz in the perfect film in r²SCAN, the same here in r²SCAN, LAK and HSE06, and η here in r²SCAN", "rows": ["In 51 (5 O and 1 H, was 5 O) 2.09 -259 100 98 106 0.55", "O 87 (In2Ga, was In3Ga) 2.13 1.87 3.31 3.01 3.55 0.31", "In 27 (5 O, was 6 O) 2.31 202 131 130 136 0.92", "O 104 (In2Ga, was In3Ga) 2.42 1.35 4.25 3.91 4.49 0.22", "O 81 (In3) 2.70 4.20 5.04 4.62 5.32 0.49", "O 152 (In3Ga) 2.79 2.68 3.06 2.83 3.25 0.56", "O 159 (In4) 2.87 3.02 2.72 2.49 2.88 0.64", "O 127 (In3) 2.93 4.51 4.83 4.46 5.12 0.72", "In 14 (5 O, was 6 O) 2.97 -184 278 274 293 0.98", "O 111 (In4) 3.11 2.76 1.80 1.71 1.84 0.53", "O 177 (In3Ga) 3.25 2.18 1.97 1.79 2.13 0.50", "Ga 57 (4 O, was 5 O) 3.27 -27.6 14.0 14.0 14.8 0.95", "In 39 (5 O, was 6 O) 3.42 205 273 270 287 0.42", "O 124 (In2Ga) 3.49 -3.00 -3.91 -3.73 -4.02 0.57", "O 166 (In2Ga) 3.56 3.79 4.66 4.27 4.92 0.77", "In 45 (5 O) 3.72 -177 -227 -226 -240 0.67", "O 106 (In3) 3.76 3.73 3.56 3.31 3.78 0.57", "In 37 (6 O) 3.80 223 286 283 300 0.59", "Ga 54 (4 O) 3.84 19.5 18.2 18.3 18.9 0.95", "O 174 (In4, was In3) 3.94 4.58 3.23 3.03 3.40 0.45"]}, "run_times": ["r²SCAN ground state, with core levels and field gradients, in VASP, 2 runs (180 atoms): 638 to 660 s each on 16 vCPUs (AMD EPYC, Intel Xeon).", "LAK ground state, with core levels and field gradients, in VASP (180 atoms): 863 s on 16 vCPUs (Intel Xeon).", "HSE06 ground state, with core levels and field gradients, in VASP (180 atoms): 3,286 s on 16 vCPUs (AMD EPYC)."]}